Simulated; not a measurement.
{"material": "amorphous Hf₉₂Al₈ oxide", "family": "amorphous high-κ oxides", "design": {"base": "Hf", "second": "Al", "second_percent": 8, "third": null, "third_percent": 0, "fourth": null, "fourth_percent": 0, "nitrogen": 0}, "nominal_atomic_percent": {"Al": 2.7, "Hf": 31.08, "O": 66.22}, "method": "One cell of this glass, which learned potentials quenched from the melt and DFT then relaxed. One cell's values scatter about the glass's. Springs kept the hot anions from pairing. So fast a quench leaves more disorder than a real glass has, and the composition may really crystallise or unmix. VASP then calculated the cells in r²SCAN+rVV10 at one k-point, without spin. A cell counts as relaxed if no force is over 0.15 eV/Å. A learned potential proposes how the ions follow a strain or a field, and directions in which it slides are pinned. That can leave one cell's modulus a fifth too high. The moduli are Voigt's averages, an upper bound. Neighbours are counted within 1.32 times the cation's usual distance to its three nearest anions, and their means are over the cations. The mean bond length averages each kind of bond's median. The formation energy is from the elements' crystals and molecules, whose runs had their own cutoff and k-meshes, with no correction. The electrons' responses are plain r²SCAN's. The spectrum is of independent electrons on a finer mesh, with the empty bands raised by HSE06's shift. Tauc's line is fitted where α is 30,000 to 200,000 per cm, and no gap is given where it ends well below the cells' lowest transitions. The index is at 633 nm, from ε∞ in a finite field, with that spectrum's dispersion.", "check_against_measurements": {"summary": "Against measurements on dense films and bulk glasses of oxides and oxynitrides, this method's mean error, and its root-mean-square error in a change, were: density 1% low and 5% (45 cases); Young's modulus 18% low and 21% (29 cases); index 1% high and 3% (34 cases); dielectric constant κ 3% low and 37% (76 cases); Tauc gap 13% low and 23% (31 cases, and 1 with no value). Over amorphous materials of all sorts, they were 1% high and 2% for 50 bond lengths, and 1% high and 13% for 53 coordination numbers. No formation energy or thermal conductivity was compared.", "properties": {"density": {"bar": "met", "least_change_taken_as_resolved": "12%"}, "Young's modulus": {"bar": "missed, with an error in a change of 21% (23% among films), against a bar of 11% and 64% for predicting no change", "least_change_taken_as_resolved": "26%"}, "refractive index": {"bar": "missed, with an error in a change of 4.1% among films, against a bar of 3.5% and 19% for predicting no change", "least_change_taken_as_resolved": "7%"}, "dielectric constant κ": {"bar": "missed, with an error in a change of 37% (45% among films), against a bar of 15% and 90% for predicting no change", "least_change_taken_as_resolved": "57%"}, "Tauc gap": {"bar": "missed, with an error in a change of 23%, against a bar of 9% and 39% for predicting no change", "least_change_taken_as_resolved": "26%"}, "mean bond length": {"bar": "missed, with an error in a change of 2.7% among films, against a bar of 2% and 22% for predicting no change", "least_change_taken_as_resolved": "4%"}, "mean coordination number": {"bar": "missed, with an error in a change of 13% (15% among films), against a bar of 10% and 69% for predicting no change", "least_change_taken_as_resolved": "17%"}}}, "atoms_in_the_cell": {"Al": 2, "Hf": 32, "O": 67}, "density_g_per_cm3": 9.393, "youngs_modulus_gpa": 181.989, "mean_coordination": 6.5, "mean_bond_length_angstrom": 2.098, "formation_energy_ev_per_atom": -3.717, "static_dielectric_constant": 17.174, "refractive_index": 2.089, "tauc_gap_ev": 5.557, "bulk_modulus_gpa": 157.077, "shear_modulus_gpa": 69.626, "electronic_dielectric_constant": 4.24, "hse06_gap_between_levels_at_gamma_ev": 5.332, "failures": [], "structure_from_the_learned_potential": {"cubic_cell_side_angstrom": 10.683, "positions_angstrom": {"Al": [[8.825, 6.033, 0.659], [1.454, 5.758, 7.306]], "Hf": [[9.46, 0.991, 1.486], [6.491, 3.323, 0.298], [1.425, 6.828, 10.557], [8.406, 0.975, 9.007], [3.134, 8.47, 2.902], [9.42, 6.493, 5.923], [1.359, 10.036, 6.315], [6.782, 4.733, 5.63], [9.773, 4.402, 8.74], [3.289, 2.631, 6.253], [9.512, 8.178, 8.728], [3.808, 0.926, 1.062], [8.564, 3.507, 3.353], [1.277, 1.353, 9.432], [6.677, 5.767, 8.748], [3.111, 5.504, 2.413], [1.274, 4.461, 4.701], [10.207, 2.214, 6.225], [4.878, 2.891, 3.466], [3.998, 8.291, 8.379], [3.335, 3.968, 9.764], [6.492, 0.032, 2.731], [4.582, 0.843, 8.715], [4.566, 10.058, 5.529], [6.722, 1.498, 6.229], [1.566, 0.56, 3.471], [8.489, 9.49, 5.822], [9.088, 8.64, 2.678], [6.628, 8.857, 10.607], [6.188, 6.072, 2.557], [4.019, 6.391, 5.806], [0.722, 3.615, 1.083]], "O": [[10.332, 5.308, 10.643], [4.494, 7.015, 2.085], [5.383, 10.104, 1.047], [4.71, 1.149, 6.752], [7.69, 9.583, 3.931], [0.886, 1.034, 7.501], [6.588, 1.578, 8.288], [3.265, 1.739, 2.824], [0.653, 1.766, 2.085], [6.608, 4.0, 3.595], [1.515, 2.587, 5.358], [2.051, 9.264, 4.476], [5.678, 7.394, 9.414], [1.952, 7.242, 1.761], [7.048, 7.679, 1.649], [8.666, 0.656, 6.714], [10.427, 9.158, 7.142], [2.949, 0.292, 9.925], [0.494, 3.195, 9.718], [0.671, 6.151, 5.604], [1.116, 4.755, 2.729], [7.53, 4.958, 1.397], [10.216, 0.663, 10.189], [8.19, 6.919, 9.86], [5.216, 3.285, 5.643], [9.602, 6.954, 1.895], [8.202, 7.852, 6.952], [5.728, 6.183, 4.543], [2.396, 4.967, 0.598], [5.275, 4.621, 9.774], [3.155, 9.936, 7.412], [4.832, 9.479, 3.61], [10.424, 10.132, 2.523], [7.991, 2.935, 5.551], [9.536, 8.097, 4.655], [7.815, 4.26, 9.622], [8.089, 9.615, 9.291], [8.048, 10.026, 1.359], [0.104, 8.24, 10.154], [8.148, 1.522, 2.998], [2.562, 10.17, 1.965], [4.848, 2.178, 10.238], [5.698, 1.876, 1.853], [8.416, 5.469, 4.513], [3.051, 2.536, 8.271], [2.653, 7.157, 7.185], [4.759, 8.189, 6.325], [2.958, 6.716, 4.138], [7.8, 1.755, 0.062], [3.302, 4.107, 3.972], [9.282, 2.531, 8.108], [5.734, 1.126, 4.359], [2.759, 4.721, 6.358], [5.331, 9.778, 9.127], [2.433, 2.49, 0.32], [2.903, 7.881, 9.893], [6.543, 10.14, 6.163], [10.192, 3.407, 4.457], [5.512, 5.554, 7.097], [8.118, 5.224, 7.209], [2.089, 5.336, 8.939], [4.874, 4.435, 1.853], [2.915, 0.716, 5.224], [10.413, 6.391, 7.997], [9.468, 3.218, 1.562], [0.211, 4.089, 7.024], [0.112, 0.436, 5.071]]}}, "structure_relaxed_by_dft": {"cubic_cell_side_angstrom": 10.653, "positions_angstrom": {"Al": [[8.807, 6.018, 0.67], [1.436, 5.739, 7.284]], "Hf": [[9.43, 0.985, 1.469], [6.466, 3.311, 0.307], [1.42, 6.799, 10.523], [8.381, 0.984, 8.971], [3.128, 8.441, 2.894], [9.389, 6.47, 5.908], [1.356, 10.0, 6.304], [6.759, 4.708, 5.626], [9.746, 4.392, 8.715], [3.257, 2.606, 6.224], [9.478, 8.159, 8.716], [3.792, 0.909, 1.063], [8.533, 3.518, 3.304], [1.278, 1.345, 9.392], [6.656, 5.751, 8.728], [3.122, 5.483, 2.402], [1.261, 4.462, 4.68], [10.16, 2.216, 6.183], [4.866, 2.875, 3.457], [3.997, 8.272, 8.353], [3.329, 3.946, 9.739], [6.482, 0.025, 2.719], [4.568, 0.85, 8.685], [4.549, 10.026, 5.507], [6.695, 1.493, 6.203], [1.544, 0.572, 3.464], [8.464, 9.466, 5.811], [9.078, 8.605, 2.674], [6.613, 8.836, 10.569], [6.197, 6.048, 2.581], [3.993, 6.357, 5.795], [0.727, 3.601, 1.071]], "O": [[10.307, 5.296, 10.609], [4.506, 6.992, 2.097], [5.362, 10.063, 1.038], [4.691, 1.142, 6.72], [7.683, 9.572, 3.921], [0.888, 1.041, 7.461], [6.561, 1.591, 8.259], [3.249, 1.743, 2.816], [0.647, 1.765, 2.08], [6.581, 3.991, 3.592], [1.487, 2.571, 5.305], [2.074, 9.238, 4.486], [5.659, 7.375, 9.382], [1.969, 7.211, 1.748], [7.065, 7.646, 1.663], [8.635, 0.666, 6.689], [10.384, 9.145, 7.141], [2.942, 0.281, 9.901], [0.506, 3.187, 9.675], [0.668, 6.156, 5.584], [1.13, 4.735, 2.708], [7.547, 4.921, 1.433], [10.178, 0.673, 10.148], [8.16, 6.904, 9.851], [5.199, 3.267, 5.635], [9.606, 6.905, 1.917], [8.174, 7.823, 6.943], [5.688, 6.152, 4.543], [2.401, 4.946, 0.591], [5.264, 4.617, 9.756], [3.147, 9.924, 7.403], [4.83, 9.453, 3.591], [10.404, 10.106, 2.517], [7.972, 2.933, 5.533], [9.512, 8.075, 4.65], [7.802, 4.255, 9.615], [8.063, 9.599, 9.262], [8.03, 9.99, 1.351], [0.102, 8.226, 10.141], [8.121, 1.53, 2.98], [2.545, 10.141, 1.966], [4.826, 2.186, 10.214], [5.681, 1.859, 1.846], [8.358, 5.48, 4.486], [3.036, 2.516, 8.245], [2.63, 7.142, 7.167], [4.733, 8.161, 6.298], [2.94, 6.689, 4.125], [7.758, 1.731, 0.06], [3.307, 4.099, 3.977], [9.258, 2.536, 8.076], [5.717, 1.115, 4.344], [2.734, 4.697, 6.344], [5.328, 9.758, 9.099], [2.421, 2.468, 0.314], [2.897, 7.863, 9.865], [6.519, 10.103, 6.151], [10.144, 3.434, 4.427], [5.482, 5.526, 7.087], [8.096, 5.203, 7.195], [2.075, 5.315, 8.911], [4.878, 4.411, 1.841], [2.904, 0.722, 5.208], [10.38, 6.377, 7.976], [9.443, 3.192, 1.522], [0.206, 4.096, 6.977], [0.092, 0.42, 5.06]]}}, "run_times": ["melt and quench on the learned potential PET-MAD-S 1.6, 6 runs (98 to 101 atoms): 3,828 to 4,053 s each on 4 vCPUs (Intel Xeon).", "r²SCAN+rVV10 relaxation in VASP, 6 runs (98 to 101 atoms): 263 to 586 s each on 16 vCPUs (AMD EPYC, Intel Xeon).", "r²SCAN response to a field in VASP, 4 runs (98 to 101 atoms): 822 to 1,062 s each on 16 vCPUs (Intel Xeon).", "r²SCAN+rVV10 force constants in VASP, 4 runs (98 to 101 atoms): 561 to 976 s each on 16 vCPUs (AMD EPYC, Intel Xeon).", "r²SCAN+rVV10 elastic constants in VASP, 6 runs (98 to 101 atoms): 730 to 1,190 s each on 16 vCPUs (Intel Xeon).", "HSE06 levels in VASP, 4 runs (98 to 101 atoms): 156 to 300 s each on 16 vCPUs (AMD EPYC, Intel Xeon).", "r²SCAN optical spectrum in VASP, 4 runs (98 to 101 atoms): 431 to 806 s each on 16 vCPUs (AMD EPYC, Intel Xeon)."]}